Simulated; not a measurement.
{"formula": "Ba3Mn2WO9", "space_group": "P-3m1", "property": "surface energy and work function", "of": {"face": "(0 0 0 1)", "terminations": ["half a plane of Mn, with BaO3 at 1.07 Å beneath it as cut", "half a plane of Mn, with Ba at 1.20 Å beneath it as cut"]}, "method": {"name": "r²SCAN on a slab", "program": "dft", "known_error": "In our r²SCAN tests on four faces of Fe and Ni, work functions were 0.25 to 1.0 eV too low, and Fe's mean surface energy matched measurement; other magnets' are untested."}, "notes": ["The slab was started in the crystal's magnetic order, and no other was tried at the face.", "The surface stress is rough: in our test on one face of a metal, it went from 0.8 to 1.9 N/m with the mesh and the thickness.", "The moments are sizes, for each element's outermost atoms, however deep those lie. Each is within a sphere whose radius is about 0.4 of its atom's shortest bond, so a change in that bond at the face changes the value by that alone.", "The cut leaves half of one plane on each side, and a face that ends in a whole plane can have very different values.", "The cut breaks 21.4 Ba–O (2.81 to 2.86 Å) and 10.7 Mn–O (1.96 to 2.15 Å) bonds per nm², for the two new faces together.", "The slab's two sides differ, so its energy and stress are their means, and any pair of numbers is in the order of the terminations.", "In r²SCAN+U (U = 1.7 eV on Mn and 3 eV on W) the crystal is a metal. Here it's relaxed and cut without the U, which our slabs keep only for closed shells, or for magnets with a clear gap. The slab's d or f electrons may still have settled in other orbitals than the crystal's, which isn't checked directly.", "The slab's atoms weren't shaken in DFT, so any distortion that orders the orbitals at the face may have been missed. In our tests with a U on six faces whose ions have a choice of orbitals, shaking lowered two surface energies, by 12 and 23%.", "The slab is bare and stoichiometric. A learned potential (PET-OMat) chose its cut and starting positions, from which r²SCAN relaxed it, with its middle held. A reconstruction may have been missed, and no other thickness was tried.", "The values leave out spin–orbit coupling.", "The remaining notes are on the crystal's structure and ground state.", "Without a U, r²SCAN can turn an insulating oxide or halide with moments into a metal.", "r²SCAN can give a metal moments that are too large, or that the real one lacks, and can choose the wrong order."], "caution": "Some of these results are doubtful; see the notes after them.", "structure": {"cell": {"a": 5.689, "c": 7}, "sites": [["Ba", "1a", 0, 0, 0], ["Ba", "2d", "1/3", "2/3", 0.325], ["Mn", "2d", "1/3", "2/3", 0.8467], ["W", "1b", 0, 0, 0.5], ["O", "3e", 0.5, 0, 0], ["O", "6i", 0.1602, 0.8398, 0.6587]], "relaxed_in": "r²SCAN", "starting_structure": "a calculated one from the Alexandria database", "slab": {"atoms": 60, "thickness_A": 14.0, "surface_cell": {"a": 5.69, "b": 9.85, "gamma": 90.0}}}, "values": {"mean_surface_energy_J_per_m2": 1.16, "work_function_eV": [2.96, 2.64], "mean_tensile_surface_stress_averaged_over_directions_N_per_m": -0.7, "outer_atoms_move_out_from_slab_middle_A": [{"Mn": -0.38}, {"Mn": -0.47}], "moment_within_spheres_of_topmost_atoms_μB": [{"Mn": 3.41}, {"Mn": 3.58}], "their_moment_within_spheres_in_the_crystal_μB": [{"Mn": 3.41}, {"Mn": 3.41}]}, "ground_state": {"method": "r²SCAN", "program": "dft", "energy_above_hull_meV_per_atom": 7, "magnetic_order": "ferromagnetic"}, "notes_on_the_results": {"notes": ["Another cut of this face, which the learned potential puts about as low or lower, wasn't calculated to the end or failed a check.", "The remaining notes are on the crystal's structure and ground state.", "The Mn ions lie on a symmetry axis and, by a rough count from the net moment, may have their d level partly filled, and no run started from a Jahn–Teller distortion that alternates from ion to ion. So r²SCAN could have missed a gap that needs such a distortion, or an order of the orbitals or charges."]}, "run_times": {"this_property": ["The learned potential PET-OMat, first guess at the structure, which DFT may not use (15 atoms): 9 s on 4 vCPUs (Intel Xeon).", "The learned potential PET-OMat, screening and relaxations of candidate slabs, 3 runs (at most 96 atoms): from 1.9 min (1 face) to 4.8 min (12 faces) on 16 vCPUs (AMD EPYC), summing to 10 min.", "r²SCAN relaxation in a fixed cell, 5 runs (spin-polarised, cell with vacuum): from 45 s (30 atoms, 49 k-points, 6 steps) to 4.8 min (90 atoms, 21 k-points, 9 steps) on 16 vCPUs (AMD EPYC), summing to 13 min.", "r²SCAN single point, 10 runs (spin-polarised): from 23 s (15 atoms, 10×10×10 k-mesh) to 5.2 min (30 atoms, 680 k-points) on 16 vCPUs (AMD EPYC), summing to 27 min.", "r²SCAN single point with band energies, 3 runs (bands at 18 k-points, spin-polarised, cell with vacuum): from 3.5 min (45 atoms, 60 k-points) to 6.2 min (90 atoms, 40 k-points) on 16 vCPUs (AMD EPYC), summing to 15 min.", "Together these used 17 vCPU-hours.", "These runs were for 5 cuts of its faces together."]}}